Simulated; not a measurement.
{"material": "amorphous HfSiO₄", "defect": "In in place of Si", "method": "These results are calculated by density functional theory, in the hybrid HSE06 unless a key names another functional. The film is modelled by 6 periodic cells, with no surface, which were chosen from 8 for a low energy, a wide gap and few dangling bonds. First the learned potential PET-MAD-S 1.6 quenched them from the melt at about 70 K/ps, with springs to keep hot anions from pairing. r²SCAN then aged each by keeping whichever of over 100 local disturbances lowered it, and r²SCAN+rVV10 relaxed it to zero stress. Plain r²SCAN then relaxed its atoms once more. Each site is a random Si atom of a cell. The film only relaxes about the defect, and isn't melted or annealed with it, so an impurity that was there during growth may be bonded otherwise. Our plane-wave PAW DFT code relaxed each charge at fixed volume and spin, first in r²SCAN (500 eV) from distorted starts and from the neighbouring charges' structures, and then in HSE06 (450 eV) from the best of those, at Γ. Spin–orbit coupling and zero-point motion are left out. Charged cells have Kumagai and Oba's correction, and vertical levels that of Gake et al., both in our own code, with the film's dielectric constants from perturbation theory in r²SCAN, at Γ in one to three of its cells.", "known_error": "In our tests, mostly on vacancies, H and main-group guests in oxides and nitrides, a site's thermodynamic level in HSE06 moved by 0.05 eV in VASP at the same structures (root mean square), by 0.2 in a cell four times as large, and by 0.2 with 60% more starts, which moved a mean of six sites by 0.1. Most hardly moved, and a few by 1 eV or more. Those starts moved HSE06's vertical levels by 0.4 eV, and formation energies in both HSE06 and r²SCAN by 0.2, apart from two sites in Si₃N₄. Where we compared them, HSE06's gaps of such cells lay from about 1.5 eV under measured ones (SiO₂ and AlN) to about 1 over (Nb₂O₅), so whether a level near an edge is in a real film's gap isn't settled.", "check_against_measurements": "In HSE06, eleven vertical levels in amorphous oxides were 0.9 eV from measured absorption, photoemission and detrapping energies (root mean square), which misses our bar of 0.6, though an absorption also has the attraction that these leave out. The error in a change was 1.2 eV, against 2.1 for predicting none. HSE06's thermodynamic levels in two silicate glasses failed against redox potentials in melts: under 80% of pairs were in order, and changes were worse than predicting none. A melt compensates each charge and these cells don't, and the errors follow the defect's charge, by about 1 eV for each unit.", "definitions": "A level is the Fermi level at which two relaxed charges are equal in energy, whatever barrier lies between them. A vertical level keeps the atoms of its first charge, and has no attraction between electron and hole. Each method's edges are its own highest filled and lowest empty levels of the same cell with nothing added. They can be tail states, and they and the film's own traps can lie on the miscoordinated atoms that a fast quench leaves. U is the level at which a charge gains an electron less that at which it loses one. It is given only at sites where every carrier is on or beside the defect, and the spin on the In changes in both steps with no bond between anions made or broken, so its mean needn't be the difference of the mean levels. A carrier counts as spread if under about half of it lies in a sphere of 15 atoms' volume. So small a cell can't hold a shallow, hydrogen-like state. A state with no unpaired electron is spin-restricted. Each method has its own state of each charge, which is the lowest that it found, except that one with a spread carrier has to be 0.7 eV lower to count, and one with a carrier trapped elsewhere 0.5 eV. Charges that weren't tried can be lower, as the film itself can trap further carriers. A bond is any contact within 0.45 Å of the covalent radii's sum that no third atom bridges at over 80°. Formation energies have the Fermi level at the method's own valence edge, and exchange atoms with tetragonal In and Si. They leave out what the glass itself gained, where undoing the defect shows a gain. If the In held all the change, its formal valence would be the charge plus 4. An atom's spin or share is that in its Voronoi cell.", "charges_tried": ["0", "−1", "−2", "−3"], "site": "5 of 6", "place_angstrom": [4.38, 3.44, 7.26], "bonds_of_the_Si_that_was_there_in_r2scan": "O at 1.59, O at 1.60, O at 1.61, O at 1.63 Å", "the_host_cells_atoms_by_number_of_bonds_in_r2scan": {"Hf": {"5": 5, "6": 9, "7": 4}, "O": {"2": 40, "3": 29, "4": 3}, "Si": {"4": 18}}, "structure_before_relaxing_made_from_the_r2scan_host": {"lattice_angstrom": [[11.917, 0.089, -0.048], [0.1, 10.959, -0.023], [-0.044, -0.022, 11.707]], "positions_angstrom": {"Hf1": [8.77, 1.28, 11.3], "Hf2": [3.52, 7.93, 1.06], "Hf3": [5.63, 10.28, 0.23], "Hf4": [7.26, 10.35, 9.0], "Hf5": [11.68, 1.98, 4.82], "Hf6": [3.83, 9.63, 4.35], "Hf7": [6.43, 8.06, 6.2], "Hf8": [4.87, 8.41, 9.19], "Hf9": [7.52, 6.52, 8.94], "Hf10": [10.15, 3.34, 2.2], "Hf11": [7.11, 8.44, 2.9], "Hf12": [7.24, 3.29, 9.19], "Hf13": [11.33, 5.19, 5.19], "Hf14": [0.29, 3.2, 10.49], "Hf15": [1.76, 10.79, 9.39], "Hf16": [8.92, 8.49, 11.28], "Hf17": [0.06, 0.48, 0.44], "Hf18": [10.35, 4.05, 7.98], "O19": [3.36, 3.97, 8.41], "O20": [3.06, 6.53, 9.05], "O21": [10.43, 0.71, 10.25], "O22": [10.52, 1.32, 3.08], "O23": [12.01, 10.23, 8.63], "O24": [5.75, 6.94, 8.07], "O25": [9.33, 9.65, 9.22], "O26": [10.73, 4.71, 10.14], "O27": [1.11, 6.04, 4.98], "O28": [8.04, 8.33, 4.79], "O29": [8.25, 10.84, 2.82], "O30": [1.53, 7.56, 7.08], "O31": [10.36, 8.79, 5.96], "O32": [9.82, 6.41, 4.9], "O33": [5.85, 2.89, 10.71], "O34": [8.52, 4.91, 8.46], "O35": [10.9, 3.3, 6.06], "O36": [6.68, 6.6, 2.67], "O37": [0.69, 7.6, 9.62], "O38": [2.1, 0.93, 7.92], "O39": [6.04, 6.36, 5.38], "O40": [10.88, 8.17, 11.49], "O41": [10.05, 0.55, 7.5], "O42": [5.52, 9.01, 1.8], "O43": [1.62, 1.9, 5.44], "O44": [7.21, 8.32, 9.88], "O45": [6.12, 0.85, 1.35], "O46": [4.07, 4.96, 10.86], "O47": [11.17, 2.48, 0.46], "O48": [8.79, 6.39, 10.75], "O49": [5.72, 9.12, 4.58], "O50": [7.51, 0.25, 7.24], "O51": [1.34, 0.48, 1.91], "O52": [11.59, 3.72, 3.56], "O53": [8.39, 8.41, 1.4], "O54": [8.7, 1.75, 5.4], "O55": [8.72, 2.66, 7.79], "O56": [5.89, 9.38, 7.68], "O57": [8.45, 2.06, 1.49], "O58": [3.17, 10.62, 5.87], "O59": [5.26, 4.59, 3.55], "O60": [1.71, 7.49, 0.34], "O61": [3.64, 10.64, 0.53], "O62": [10.53, 9.63, 3.43], "O63": [11.61, 11.06, 5.31], "O64": [3.98, 2.03, 6.62], "O65": [7.8, 10.4, 11.31], "O66": [11.17, 5.58, 7.12], "O67": [5.84, 3.29, 7.88], "O68": [8.3, 7.44, 7.07], "O69": [1.64, 4.57, 10.28], "O70": [4.63, 8.21, 11.17], "O71": [11.74, 2.81, 8.69], "O72": [3.7, 0.37, 3.22], "O73": [0.91, 9.76, 11.18], "O74": [3.19, 7.84, 5.03], "O75": [5.96, 4.7, 0.99], "O76": [5.39, 10.35, 9.91], "O77": [4.39, 4.5, 6.05], "O78": [10.21, 10.81, 1.0], "O79": [7.63, 1.3, 9.68], "O80": [8.87, 3.71, 3.67], "O81": [2.84, 9.01, 8.9], "O82": [6.82, 2.05, 3.62], "O83": [2.78, 9.19, 2.49], "O84": [6.51, 5.19, 10.09], "O85": [8.66, 3.46, 10.85], "O86": [9.91, 4.9, 1.0], "O87": [6.94, 3.88, 5.46], "O88": [0.75, 8.63, 4.77], "O89": [1.23, 1.33, 10.74], "O90": [4.13, 6.35, 1.94], "Si91": [8.7, 1.27, 6.96], "Si92": [7.29, 1.24, 2.34], "Si93": [7.84, 2.89, 4.58], "Si94": [0.51, 8.15, 11.15], "Si95": [2.66, 1.13, 6.41], "Si96": [5.55, 4.38, 11.16], "Si97": [5.65, 4.84, 5.11], "Si98": [10.5, 10.73, 8.84], "Si99": [9.23, 7.66, 5.71], "Si100": [9.9, 10.86, 2.62], "Si101": [9.46, 4.92, 11.15], "Si102": [11.31, 9.56, 4.89], "Si103": [1.93, 7.63, 8.61], "Si104": [5.5, 5.56, 2.29], "Si105": [2.92, 10.8, 1.99], "Si106": [3.04, 4.97, 9.63], "Si107": [1.69, 7.47, 5.45], "In108": [4.38, 3.44, 7.26]}}, "gap_in_hse06_ev": 5.92, "gap_in_r2scan_ev": 4.71, "levels": [{"charges": "0/−1", "above_valence_edge_in_hse06_ev": 1.65, "below_conduction_edge_in_hse06_ev": 4.27, "above_valence_edge_in_r2scan_ev": 0.88, "notes_on_hse06": ["Here the spin changes on the atoms beside the In, and hardly on the In itself."]}, {"charges": "−1/−2", "above_valence_edge_in_hse06_ev": 5.51, "below_conduction_edge_in_hse06_ev": 0.41, "above_valence_edge_in_r2scan_ev": 4.59, "notes_on_hse06": ["Here a carrier lies mainly on the film's atoms beyond the defect's first neighbours at charge −2, in a trap that the film has anyway or that the defect made."]}, {"charges": "−2/−3", "above_valence_edge_in_hse06_ev": 5.18, "below_conduction_edge_in_hse06_ev": 0.74, "above_valence_edge_in_r2scan_ev": 4.27, "notes_on_hse06": ["Here a carrier lies mainly on the film's atoms beyond the defect's first neighbours at charge −2, in a trap that the film has anyway or that the defect made."]}, {"charges": "−1/−3", "above_valence_edge_in_hse06_ev": 5.35, "below_conduction_edge_in_hse06_ev": 0.57, "above_valence_edge_in_r2scan_ev": 4.43}], "vertical_levels": [{"from_charge": "0", "to_charge": "−1", "above_valence_edge_in_hse06_ev": 3.48, "below_conduction_edge_in_hse06_ev": 2.44}, {"from_charge": "−1", "to_charge": "0", "above_valence_edge_in_hse06_ev": 0.33, "below_conduction_edge_in_hse06_ev": 5.59}, {"from_charge": "−3", "to_charge": "−2", "above_valence_edge_in_hse06_ev": 2.01, "below_conduction_edge_in_hse06_ev": 3.91}], "states_in_hse06": [{"charge": "0", "unpaired_electrons": 1, "carriers": "on or beside the defect", "lowest_of_the_charges_tried_at_fermi_levels": "below 1.65 eV", "formation_energy_in_r2scan_ev": 7.58, "bonds_of_the_added_In": "O at 1.98, O at 1.99, O at 1.99, O at 2.08 Å", "atoms_with_most_spin": [{"atom": "O67", "spin": 0.77, "from_the_added_atom_angstrom": 2.1, "bonds": "Hf at 1.98, In at 2.08 Å"}, {"atom": "O33", "spin": 0.23, "from_the_added_atom_angstrom": 3.8, "bonds": "Si at 1.61, Hf at 2.13 Å"}], "other_minima": [{"uncorrected_energy_over_this_in_hse06_ev": 0.21, "unpaired_electrons": 1}], "unpaired_electrons_tried_in_either_method": [1], "starts": {"HSE06": 4, "r²SCAN": 9}, "largest_force_ev_per_angstrom": 0.034, "relaxed_positions_of_atoms_that_moved_over_0.15_angstrom": {"Hf6": [3.82, 9.51, 4.25], "O19": [2.81, 3.88, 8.83], "O23": [12.06, 10.38, 8.56], "O33": [5.68, 2.96, 10.54], "O37": [0.63, 7.71, 9.53], "O38": [2.3, 0.92, 7.82], "O46": [4.04, 5.14, 10.92], "O58": [2.9, 10.33, 5.75], "O64": [4.09, 1.66, 6.12], "O67": [5.72, 3.09, 8.16], "O69": [1.5, 4.84, 10.77], "O71": [11.85, 2.95, 8.74], "O74": [3.16, 7.71, 4.85], "O77": [4.22, 4.73, 5.94], "O87": [6.78, 3.78, 5.55], "Si95": [2.69, 0.91, 6.21], "Si106": [2.81, 5.08, 9.87], "In108": [3.86, 3.29, 7.25]}}, {"charge": "−1", "unpaired_electrons": 0, "lowest_of_the_charges_tried_at_fermi_levels": "above 1.65 eV and below 5.35 eV", "formation_energy_in_r2scan_ev": 8.46, "correction_included_in_hse06_ev": 0.1, "bonds_of_the_added_In": "O at 1.98, O at 1.99, O at 2.00, O at 2.01 Å", "unpaired_electrons_tried_in_either_method": [0], "starts": {"HSE06": 1, "r²SCAN": 9}, "largest_force_ev_per_angstrom": 0.033, "relaxed_positions_of_atoms_that_moved_over_0.15_angstrom": {"O19": [2.97, 3.83, 8.83], "O38": [2.27, 0.87, 7.84], "O46": [4.07, 5.07, 11.0], "O58": [2.83, 10.32, 5.74], "O64": [4.09, 1.57, 6.14], "O67": [5.96, 3.13, 7.9], "O69": [1.55, 4.77, 10.74], "O71": [11.87, 2.94, 8.72], "O74": [3.15, 7.72, 4.85], "O77": [4.18, 4.64, 5.87], "Si95": [2.66, 0.9, 6.23], "Si106": [2.9, 5.0, 9.88], "In108": [4.09, 3.23, 7.27]}}, {"charge": "−2", "unpaired_electrons": 1, "carriers": "some trapped elsewhere in the film", "formation_energy_in_r2scan_ev": 13.05, "correction_included_in_hse06_ev": 0.36, "bonds_of_the_added_In": "O at 1.98, O at 2.00, O at 2.00, O at 2.02 Å", "atoms_with_most_spin": [{"atom": "Hf15", "spin": 0.39, "from_the_added_atom_angstrom": 4.5, "bonds": "O at 1.90, O at 2.00, O at 2.08, O at 2.24, O at 2.30 Å"}, {"atom": "Hf8", "spin": 0.25, "from_the_added_atom_angstrom": 5.5, "bonds": "O at 2.02, O at 2.06, O at 2.08, O at 2.08, O at 2.13, O at 2.78 Å"}, {"atom": "O81", "spin": 0.1, "from_the_added_atom_angstrom": 5.7, "bonds": "Si at 1.65, Hf at 2.08, Hf at 2.24 Å"}], "other_minima": [{"uncorrected_energy_over_this_in_hse06_ev": 0.88, "unpaired_electrons": 1, "carriers": "on or beside the defect"}], "unpaired_electrons_tried_in_either_method": [1], "starts": {"HSE06": 3, "r²SCAN": 15}, "largest_force_ev_per_angstrom": 0.028, "relaxed_positions_of_atoms_that_moved_over_0.15_angstrom": {"Hf2": [3.32, 7.62, 0.78], "Hf3": [5.63, 10.51, 0.3], "Hf6": [3.64, 9.28, 4.16], "Hf8": [4.7, 8.78, 9.16], "Hf13": [10.92, 5.09, 5.0], "Hf15": [1.94, 10.69, 9.22], "Hf17": [0.09, 0.25, 0.23], "O19": [3.18, 3.5, 8.96], "O20": [2.68, 6.09, 8.96], "O24": [5.64, 7.16, 8.14], "O27": [0.71, 5.9, 4.71], "O28": [7.93, 8.52, 4.9], "O30": [1.43, 7.18, 6.87], "O32": [9.53, 6.49, 4.76], "O37": [0.51, 7.44, 9.41], "O38": [2.24, 0.79, 7.71], "O40": [10.88, 8.28, 11.37], "O42": [5.73, 9.21, 1.76], "O43": [1.65, 1.65, 5.28], "O45": [6.18, 1.07, 1.38], "O46": [4.01, 5.15, 10.99], "O47": [11.14, 2.31, 0.41], "O49": [5.53, 9.0, 4.56], "O50": [7.63, 0.33, 7.3], "O51": [1.26, 0.32, 1.78], "O52": [11.67, 3.58, 3.51], "O54": [8.72, 1.88, 5.49], "O55": [8.87, 2.71, 7.93], "O56": [5.94, 9.55, 7.7], "O58": [2.86, 10.14, 5.71], "O60": [1.52, 7.18, 0.13], "O61": [3.72, 11.01, 0.52], "O64": [4.16, 1.4, 6.09], "O65": [7.94, 10.46, 11.37], "O66": [10.83, 5.66, 6.89], "O67": [6.09, 3.0, 7.85], "O69": [1.6, 4.42, 10.8], "O70": [4.43, 8.33, 11.1], "O71": [11.89, 3.02, 8.58], "O72": [3.49, 0.14, 3.26], "O73": [1.09, 9.57, 11.04], "O74": [2.93, 7.48, 4.67], "O76": [5.56, 10.47, 10.01], "O80": [9.1, 3.82, 3.8], "O81": [2.69, 8.67, 8.63], "O82": [6.98, 2.21, 3.63], "O83": [2.81, 9.06, 2.09], "O86": [10.07, 4.87, 1.01], "O87": [7.0, 4.04, 5.45], "O88": [0.62, 8.5, 4.68], "O89": [1.22, 1.19, 10.59], "Si91": [8.79, 1.37, 7.03], "Si93": [7.94, 3.04, 4.64], "Si94": [0.47, 8.03, 10.92], "Si95": [2.71, 0.75, 6.13], "Si103": [1.78, 7.31, 8.41], "Si106": [2.88, 4.75, 9.87], "Si107": [1.46, 7.21, 5.24], "In108": [4.19, 3.01, 7.29]}}, {"charge": "−3", "unpaired_electrons": 0, "carriers": "on or beside the defect", "lowest_of_the_charges_tried_at_fermi_levels": "above 5.35 eV", "formation_energy_in_r2scan_ev": 17.32, "correction_included_in_hse06_ev": 1.05, "bonds_of_the_added_In": "O at 2.01, O at 2.03, O at 2.11, Si at 2.48 Å", "other_minima": [{"uncorrected_energy_over_this_in_hse06_ev": 0.16, "unpaired_electrons": 0}], "unpaired_electrons_tried_in_either_method": [0, 2], "starts": {"HSE06": 2, "r²SCAN": 20}, "largest_force_ev_per_angstrom": 0.036, "relaxed_positions_of_atoms_that_moved_over_0.15_angstrom": {"Hf3": [5.74, 10.17, 0.22], "Hf5": [11.95, 2.16, 4.89], "Hf6": [4.02, 9.63, 4.29], "Hf12": [7.08, 3.29, 9.12], "Hf13": [11.74, 5.08, 5.39], "Hf15": [1.76, 10.94, 9.3], "Hf18": [10.29, 3.94, 7.88], "O19": [2.8, 4.09, 8.52], "O20": [3.04, 6.66, 9.19], "O22": [10.65, 1.42, 3.02], "O23": [12.0, 10.38, 8.57], "O27": [1.04, 6.43, 4.85], "O28": [8.11, 8.09, 4.76], "O30": [1.68, 7.64, 7.08], "O32": [9.97, 6.24, 5.13], "O35": [10.6, 3.24, 6.03], "O38": [2.27, 0.85, 7.77], "O39": [5.87, 6.36, 5.44], "O41": [9.94, 0.67, 7.6], "O43": [1.7, 1.01, 5.12], "O47": [11.28, 2.61, 0.45], "O49": [5.89, 9.06, 4.56], "O51": [1.47, 0.58, 1.8], "O54": [8.44, 1.7, 5.36], "O55": [8.5, 2.65, 7.72], "O58": [3.63, 10.37, 6.0], "O59": [5.03, 4.63, 3.59], "O60": [1.74, 7.64, 0.28], "O61": [3.72, 10.51, 0.52], "O63": [11.23, 11.29, 5.4], "O64": [4.02, 1.95, 6.14], "O66": [11.36, 5.44, 7.31], "O67": [5.65, 3.54, 8.01], "O69": [1.55, 4.83, 10.63], "O72": [3.83, 0.36, 3.16], "O75": [5.8, 4.63, 1.05], "O77": [1.18, 3.55, 5.68], "O88": [0.83, 9.05, 5.02], "Si95": [2.87, 0.89, 6.22], "Si97": [5.46, 4.82, 5.17], "Si99": [9.33, 7.54, 5.73], "Si102": [11.26, 9.77, 4.99], "Si106": [2.87, 5.07, 9.75], "Si107": [1.7, 7.74, 5.43], "In108": [3.92, 3.83, 6.84]}}]}